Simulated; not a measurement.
{"formula": "K2Co2PtO6", "space_group": "C2/m", "property": "effective masses", "method": {"name": "r²SCAN+U without spin–orbit coupling or phonons, as the bare bands' conductivity masses, averaged over each edge's carriers at 300 K", "program": "The DFT code and BoltzTraP2 26.3.1"}, "notes": ["A carrier's mass is the harmonic mean over directions.", "The distance to the next band is the least at one k-point, among the states within 0.1 eV of the edge.", "Coordinates of k are in the reciprocal axes of the conventional cell.", "The remaining notes are on the crystal's structure and ground state.", "In a compound of low-spin Fe, Co or Ni without moments, the gap in r²SCAN+U can be too wide as well as too narrow."], "caution": "Some of these results are doubtful; see the notes after them.", "values": {"electron_mass_mₑ": 1.9, "electron_masses_by_direction_mₑ": {"at 7° from a": 1.4, "along b": 1.8, "at 7° from the normal to the ab plane": 3.1}, "electron_density_of_states_mass_mₑ": 4.9, "effective_density_of_conduction_states_at_300_K_per_cm3": 2.7e+20, "conduction_bottom_at": "near k = (0.25, 0.83, 0.19)", "distance_to_the_next_conduction_band_eV": 0.05, "hole_mass_mₑ": 3.7, "hole_masses_by_direction_mₑ": {"along b": 2.8, "at 3° from a": 3.4, "at 3° from the normal to the ab plane": 6.2}, "hole_density_of_states_mass_mₑ": 11, "effective_density_of_valence_states_at_300_K_per_cm3": 9.1e+20, "valence_top_at": "near k = (0.15, 0.5, 0.4)", "distance_to_the_next_valence_band_eV": 0.11}, "structure": {"cell": {"a": 5.124, "b": 8.883, "c": 6.254, "beta": 105.63}, "sites": [["K", "4g", 0, 0.1662, 0], ["Co", "4h", 0, 0.3338, 0.5], ["Pt", "2c", 0, 0, 0.5], ["O", "4i", 0.2922, 0, 0.3371], ["O", "8j", 0.2257, 0.1724, 0.6619]], "relaxed_in": "r²SCAN+U (U = 2.3 eV on Co)", "starting_structure": "a guess, made by putting other elements into another crystal's structure, and relaxing or resizing it with learned potentials"}, "ground_state": {"method": "r²SCAN+U", "program": "dft", "energy_above_hull_meV_per_atom": 0, "magnetic_order": "none"}, "notes_on_the_results": {"on_the_method": {"known_error": "We have no test on bands as narrow as its holes', whose masses depend strongly on the functional and the U, and whose real carriers often hop as small polarons."}}, "run_times": {"this_property": ["r²SCAN+U single point with band energies, 5 runs (11 atoms, 320 k-points): from 6 s (bands at 114 k-points) to 28 s (bands at 320 k-points) on 16 vCPUs, summing to 1.8 min.", "r²SCAN+U single point with band energies (11 atoms, 320 k-points, bands at 2 k-points): 22 s on 4 vCPUs (Intel Xeon).", "BoltzTraP2, band interpolation and Boltzmann transport (11 atoms, 6 bands, 624 irreducible k-points): 13 s on 4 vCPUs (Intel Xeon).", "Together these used 31 vCPU-minutes."]}}